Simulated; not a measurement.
{"subject": "A step of wet etching: the Si–Si bond of Si(OH)₃–SiH₃, attacked in water by HO₂⁻, as an oxidant, with 4 further water molecules", "context": "The cluster is a free molecule that stands for one site of silicon, with no lattice to hold it. The etchant is met in the SC-1 clean. Clusters and etchants are crossed systematically, so this needn't be a workable etch, and one step's rate isn't a film's etch rate.", "cluster_smiles": "O[Si:1](O)(O)[SiH3:2]", "etchant_smiles": "[O-:3][OH:4]", "numbered_atoms": "1 is the centre, 2 leaves it, and 3 or an atom like it attacks, and parts from 4. Protons on N, O, S and halogens are free to move, so the names are of the starting forms.", "total_charge": -1, "method": {"search": "A learned potential (OrbMol-v2), with a correction for the solvent that we fitted to DFT, searched at random for the complexes, intermediates and saddles, with protons passing directly or by way of the other molecules. It kept only paths on which the named etchant breaks the named bond, though a water may bind the centre too, and which leave the cluster's other bonds whole. So an attack by another of the molecules, on another bond or on a capping group may be faster. Most of that search ran on a quicker network that we taught to copy the potential, which then refined the lowest. All structures are closed shells, so no path by way of radicals, or of the solid's own electrons and holes, was searched.", "structures_and_vibrations": "B3LYP-D4 in PySCF, in a C-PCM continuum of water with SMD's radii (but at least 2 Å for metals), then converged the lowest candidates, followed each saddle downhill to both its ends by relaxations in short steps, and gave the vibrations, by differences of its forces. Its basis is def2-SVP on H to F, and def2-TZVP on heavier atoms without the main groups' f functions, with diffuse functions on N, chalcogens and halogens. Every structure, vibration and energy here is from DFT or beyond. ", "energies": "Final energies are single points by PySCF, in the def2-TZVPD basis with density fitting, in SMD's continuum of water at 25 °C, with SMD18's radii for Br and I and at least 2 Å for each metal. Elements past Kr have def2's scalar-relativistic core potentials, and there is no other relativity, no spin–orbit coupling and no counterpoise correction. The second continuum is C-PCM, with 1.2 times the van der Waals radii (1.32 Å for H, and at least 2.4 Å for metals) and no surface tensions. The values in a vacuum are on the same structures. There most ions with two or more negative charges don't bind their last electrons, which only the basis holds in. CCSD(T) is a composite estimate of its basis limit in a vacuum, with ωB97M-V's solvation energy added: Hartree–Fock in quadruple zeta, MP2's correlation extrapolated from triple and quadruple zeta (both by PySCF), and Psi4's DLPNO-CCSD(T) less its local MP2 in triple zeta, with its normal cut-offs, but for a tight one on pairs and looser ones on triples. The bases are jun-cc-pV(n+d)Z for H, B to F and Al to Cl, cc-pwCVnZ for the d block, and aug-cc-pwCVnZ less its highest diffuse shell for the heavier p block, with core potentials from Cu on. The d block's outer cores and the heavier p block's d shells are correlated, and other cores are frozen. On 14 small reactions of ours, the local approximation was 0.014 eV (0.6% of their mean size) from canonical CCSD(T) on average, and at most 0.04 eV (3%), and bound every complex a little too weakly.", "charges_and_bond_orders": "Charges, Wiberg's bond orders (both in intrinsic atomic orbitals) and frontier levels are ωB97M-V's in SMD. Atoms are numbered by their lines in that point's own structure, and angles are in degrees.", "free_energies": "A free energy adds to each method's energy the zero-point and thermal terms of a rigid rotor and harmonic oscillator, with Grimme's free-rotor entropy for soft modes, at 1 mol/L. Each state is the lowest arrangement that was found for it, with no symmetry number or entropy of conformers, so values are for one bond. Changes of conformer and of hydrogen bonds, the moves of protons away from an intermediate's centre or within the reactants' and products' complexes, and a metal's uptake of water are all taken to be fast.", "barriers_and_rates": "The barrier is the largest rise in free energy along the path, from the separate reactants, their complex, or any intermediate that is reached before that rise's top. B3LYP-D4, with estimated thermal terms, judges which minima off the path are so reached. But where such a minimum seemed deep enough to raise the barrier, and its way in lay within about 30 kJ/mol of that top, ωB97M-V at 25 °C settles it for all methods. Every method's barrier is along the path that is lowest by ωB97M-V, which needn't be its own lowest. Rates are Eyring's, with no tunnelling or recrossing. The continuum is that of pure water at 25 °C at every temperature, which is a rough stand-in for a hot or concentrated bath, and its own entropy is counted in the energy. Bringing molecules together costs a gas's entropy here, so a barrier from the separate reactants probably grows too fast with temperature, by roughly 15 kJ/mol in 100 K, and these rates give no reliable activation energy."}, "known_errors": "These calculations missed their check against measurements, in every method. On 31 measured rates of molecules in water, ωB97M-V's barriers are 13 kJ/mol (17%) off on average, which is over a hundredfold in rate. It orders 49 of 53 clearly different pairs of molecules' rates rightly, but its differences are about as far off as the measured ones are large. Against 19 etch rates of Si, Ge and their compounds, each taken as one site's barrier, it's 27 kJ/mol (30%) off, and orders only 16 of 21 clear pairs rightly, so it doesn't predict selectivities. Its 22 activation energies are 30 kJ/mol (51%) too low on average. No molecule tested an oxidation, fluoride's attack on Si, or any bond of Si or Ge but Si–O, and nothing tested HfO₂, ZrO₂, a low-k film or any III–V compound but AlN. For Si–Si and Si–H bonds, ωB97M-V's barriers are 4 kJ/mol (5%) off on average against five etch rates of silicon, in baths with no oxidant. In our oxidations by peroxides, ωB97M-V is on average 14 kJ/mol (about 12% of the barrier) above CCSD(T) at 100 highest saddles whose O–O is over 1.7 Å, by up to 49, but on average level with it at 292 shorter ones. So a barrier with a long O–O is probably too high, and its choice between two mechanisms with unlike O–O lengths is unreliable. The products' complex is the lowest oxidised form that was found, which may lie further steps beyond the last saddle. In our own tests, three new searches in place of the one, with an earlier and less thorough way of following them up, moved 102 barriers by 4 kJ/mol (6%) on average, 13 of them by over 10, and by at most 26. Converging and vibrating the structures again in a triple-zeta basis on every atom moved 21 smaller cases' barriers by 1.2 kJ/mol (1.4%) on average, and by at most 4. The forces leave out the grid's response. Adding it, on a finer grid, moved 34 structures' free energies by 0.3 kJ/mol on average (0.4% of a typical barrier), and by at most 3.", "separate_reactants": {"about": "The zero of every level is the cluster alone at 1 mol/L, and the etchant together with its waters at 1 mol/L, each in the continuum. The etchant's waters are arranged as in a further search, for forms with fewer hydrogen bonds, whose softer vibrations lower the free energy. ", "cluster": {"centre": "Si2", "centre's_charge": 1.56, "centre's_neighbours": [{"atoms": "Si2–Si5", "group": "SiH₃, which leaves", "length_ang": 2.341, "bond_order": 0.9, "charge": 0.3}, {"atoms": "Si2–O1", "group": "OH", "length_ang": 1.649, "bond_order": 0.74, "charge": -0.91, "hydrogen_bonds_accepted": 0, "angle_from_the_leaving_atom": 114}, {"atoms": "Si2–O3", "group": "OH", "length_ang": 1.648, "bond_order": 0.76, "charge": -0.91, "hydrogen_bonds_accepted": 0, "angle_from_the_leaving_atom": 105}, {"atoms": "Si2–O4", "group": "OH", "length_ang": 1.649, "bond_order": 0.74, "charge": -0.91, "hydrogen_bonds_accepted": 0, "angle_from_the_leaving_atom": 114}], "highest_filled_eV": -10.131, "lowest_empty_eV": 0.69}, "etchant_with_its_waters": {"molecules": "HO₂⁻ + 4 H₂O", "highest_filled_eV": -9.033, "imaginary_modes_counted_as_real_per_cm": ["29i"]}}, "mechanism": "oxidation in several steps", "lowest_path_found": [{"point": "the reactants' complex", "molecules": "Si₂H₅O₃⁻ + H₂O₂ + 4 H₂O", "free_energy_at_25_C_kJ_per_mol": {"ωB97M-V": 3.1, "PBE0-D3(BJ)": -5.4, "r²SCAN-D4": -6.6, "LC-ωPBE-D3(BJ)": 5.8, "ωB97M-V in C-PCM": -9.5}, "energy_without_thermal_terms_by_ωB97M-V_kJ_per_mol": -81.0, "centre": "Si2", "centre's_charge": 1.53, "centre's_neighbours": [{"atoms": "Si2–Si5", "group": "SiH₃, which leaves", "length_ang": 2.352, "bond_order": 0.87, "charge": 0.24}, {"atoms": "Si2–O1", "group": "OH", "length_ang": 1.671, "bond_order": 0.69, "charge": -0.95, "hydrogen_bonds_accepted": 0, "angle_from_the_leaving_atom": 108}, {"atoms": "Si2–O3", "group": "O", "length_ang": 1.608, "bond_order": 0.89, "charge": -1.03, "hydrogen_bonds_accepted": 3, "angle_from_the_leaving_atom": 112}, {"atoms": "Si2–O4", "group": "OH", "length_ang": 1.653, "bond_order": 0.75, "charge": -0.94, "hydrogen_bonds_accepted": 0, "angle_from_the_leaving_atom": 105}]}, {"point": "saddle 1", "what": "Between the two ends of its descents, Si2–O6 forms.", "unstable_mode_per_cm": "55i", "that_mode_mostly_changes": ["Si2–O6"], "free_energy_at_25_C_kJ_per_mol": {"ωB97M-V": 40.8, "PBE0-D3(BJ)": 41.7, "r²SCAN-D4": 34.6, "LC-ωPBE-D3(BJ)": 51.1, "ωB97M-V in C-PCM": 28.7}, "energy_without_thermal_terms_by_ωB97M-V_kJ_per_mol": -45.8, "centre": "Si2", "centre's_charge": 1.51, "centre's_neighbours": [{"atoms": "Si2–Si5", "group": "SiH₃, which leaves", "length_ang": 2.327, "bond_order": 0.9, "charge": 0.31}, {"atoms": "Si2–O1", "group": "OH", "length_ang": 1.682, "bond_order": 0.69, "charge": -0.94, "hydrogen_bonds_accepted": 0, "angle_from_the_leaving_atom": 103}, {"atoms": "Si2–O3", "group": "OH", "length_ang": 1.668, "bond_order": 0.71, "charge": -0.91, "hydrogen_bonds_accepted": 1, "angle_from_the_leaving_atom": 117}, {"atoms": "Si2–O4", "group": "OH", "length_ang": 1.653, "bond_order": 0.74, "charge": -0.93, "hydrogen_bonds_accepted": 0, "angle_from_the_leaving_atom": 118}, {"atoms": "Si2–O6", "group": "O(O)", "length_ang": 2.489, "bond_order": 0.16, "charge": -0.6, "hydrogen_bonds_accepted": 1, "angle_from_the_leaving_atom": 71}]}, {"point": "intermediate 1", "what": "an adduct", "molecules": "Si₂H₇O₅⁻ + 4 H₂O", "free_energy_at_25_C_kJ_per_mol": {"ωB97M-V": 14.4, "PBE0-D3(BJ)": 17.7, "r²SCAN-D4": 9.9, "LC-ωPBE-D3(BJ)": 27.3, "ωB97M-V in C-PCM": 4.4}, "energy_without_thermal_terms_by_ωB97M-V_kJ_per_mol": -73.8, "centre": "Si2", "centre's_charge": 1.53, "centre's_neighbours": [{"atoms": "Si2–Si5", "group": "SiH₃, which leaves", "length_ang": 2.38, "bond_order": 0.82, "charge": 0.25}, {"atoms": "Si2–O1", "group": "OH", "length_ang": 1.739, "bond_order": 0.59, "charge": -0.96, "hydrogen_bonds_accepted": 0, "angle_from_the_leaving_atom": 87}, {"atoms": "Si2–O3", "group": "OH", "length_ang": 1.692, "bond_order": 0.69, "charge": -0.93, "hydrogen_bonds_accepted": 0, "angle_from_the_leaving_atom": 127}, {"atoms": "Si2–O4", "group": "OH", "length_ang": 1.696, "bond_order": 0.66, "charge": -0.91, "hydrogen_bonds_accepted": 1, "angle_from_the_leaving_atom": 121}, {"atoms": "Si2–O6", "group": "O(O)", "length_ang": 1.861, "bond_order": 0.48, "charge": -0.55, "hydrogen_bonds_accepted": 1, "angle_from_the_leaving_atom": 82}]}, {"point": "saddle 2", "what": "Between the two ends of its descents, Si5–O6 forms, Si2–Si5 breaks, O6–O7 breaks and H12 moves from O1 to O7.", "unstable_mode_per_cm": "492i", "that_mode_mostly_changes": ["O6–O7", "Si5–O6"], "free_energy_at_25_C_kJ_per_mol": {"ωB97M-V": 45.1, "PBE0-D3(BJ)": 35.9, "r²SCAN-D4": 6.1, "LC-ωPBE-D3(BJ)": 75.6, "ωB97M-V in C-PCM": 36.0}, "energy_without_thermal_terms_by_ωB97M-V_kJ_per_mol": -40.0, "centre": "Si2", "centre's_charge": 1.64, "centre's_neighbours": [{"atoms": "Si2–Si5", "group": "SiH₃(O), which leaves", "length_ang": 2.487, "bond_order": 0.59, "charge": 0.31}, {"atoms": "Si2–O1", "group": "OH", "length_ang": 1.685, "bond_order": 0.69, "charge": -0.93, "hydrogen_bonds_accepted": 0, "angle_from_the_leaving_atom": 131}, {"atoms": "Si2–O3", "group": "OH", "length_ang": 1.72, "bond_order": 0.6, "charge": -0.9, "hydrogen_bonds_accepted": 1, "angle_from_the_leaving_atom": 90}, {"atoms": "Si2–O4", "group": "OH", "length_ang": 1.683, "bond_order": 0.67, "charge": -0.91, "hydrogen_bonds_accepted": 1, "angle_from_the_leaving_atom": 118}, {"atoms": "Si2–O6", "group": "O(O)(Si)", "length_ang": 1.729, "bond_order": 0.63, "charge": -0.61, "hydrogen_bonds_accepted": 0, "angle_from_the_leaving_atom": 64}], "other_changing_bonds": [{"atoms": "Si5–O6", "length_ang": 2.323, "bond_order": 0.24}, {"atoms": "O6–O7", "length_ang": 1.673, "bond_order": 0.73}]}, {"point": "the products' complex", "molecules": "Si₂H₅O₄⁻ + 5 H₂O", "free_energy_at_25_C_kJ_per_mol": {"ωB97M-V": -548.3, "PBE0-D3(BJ)": -530.6, "r²SCAN-D4": -543.4, "LC-ωPBE-D3(BJ)": -536.4, "ωB97M-V in C-PCM": -559.0}, "energy_without_thermal_terms_by_ωB97M-V_kJ_per_mol": -627.2, "centre": "Si2", "centre's_charge": 1.87, "centre's_neighbours": [{"atoms": "Si2–Si5", "group": "SiH₃(O), which leaves", "length_ang": 3.095, "bond_order": 0, "charge": 1.04}, {"atoms": "Si2–O1", "group": "OH", "length_ang": 1.645, "bond_order": 0.74, "charge": -0.94, "hydrogen_bonds_accepted": 0}, {"atoms": "Si2–O3", "group": "OH", "length_ang": 1.647, "bond_order": 0.74, "charge": -0.95, "hydrogen_bonds_accepted": 0}, {"atoms": "Si2–O4", "group": "O(Si)", "length_ang": 1.663, "bond_order": 0.66, "charge": -1.03, "hydrogen_bonds_accepted": 0}, {"atoms": "Si2–O7", "group": "O", "length_ang": 1.597, "bond_order": 0.89, "charge": -1.04, "hydrogen_bonds_accepted": 3}]}], "barrier": {"at_25_C_kJ_per_mol": {"ωB97M-V": 45.1, "PBE0-D3(BJ)": 47.1, "r²SCAN-D4": 41.2, "LC-ωPBE-D3(BJ)": 75.6, "ωB97M-V in C-PCM": 45.6}, "range_over_the_methods_kJ_per_mol": 34.4, "that_range_as_percent_of_ωB97M-V's_barrier": 76, "by_ωB97M-V_it_runs": "from the separate reactants to saddle 2", "its_parts_by_ωB97M-V_kJ_per_mol": {"energy_in_a_vacuum": -121.1, "the_continuum": 81.1, "zero_point_energy": 19.1, "thermal_enthalpy": -8.6, "minus_T_times_entropy": 74.7}, "the_same_rise_by_the_structures'_B3LYP-D4_kJ_per_mol": 42.7}, "rates": [{"celsius": 25, "barrier_by_ωB97M-V_kJ_per_mol": 45.1, "log10_of_the_rate_per_second_with_1_mol_per_L_of_etchant": {"ωB97M-V": 4.9, "PBE0-D3(BJ)": 4.5, "r²SCAN-D4": 5.6, "LC-ωPBE-D3(BJ)": -0.5, "ωB97M-V in C-PCM": 4.8}, "log10_of_the_dilute_rate_constant_from_the_separate_reactants_by_ωB97M-V_L_per_mol_s": 4.9}, {"celsius": 80, "barrier_by_ωB97M-V_kJ_per_mol": 58.0, "log10_of_the_rate_per_second_with_1_mol_per_L_of_etchant": {"ωB97M-V": 4.3, "PBE0-D3(BJ)": 4.7, "r²SCAN-D4": 5.8, "LC-ωPBE-D3(BJ)": -0.2, "ωB97M-V in C-PCM": 5.6}}], "net_reaction": {"about": "That bond's reaction with the neutral reagent, between separate molecules in the continuum with no explicit water, each at 1 mol/L but for water, which is pure. The path's own products may differ from these, as by taking up water. Against eight measured equilibria, ωB97M-V's net reactions are 28 kJ/mol (109%) too favourable for the four in which HF replaces a borate's OH, and 6 (47%) off on average for the rest.", "smiles": "OO + O[Si](O)(O)[SiH3] >> O + O[Si](O)(O)O[SiH3]", "free_energy_at_25_C_kJ_per_mol": {"ωB97M-V": -546.9, "PBE0-D3(BJ)": -521.1, "r²SCAN-D4": -536.5, "LC-ωPBE-D3(BJ)": -535.5, "CCSD(T)": -557.8, "ωB97M-V in C-PCM": -549.1}, "energy_without_thermal_terms_by_ωB97M-V_kJ_per_mol": -563.2}, "starts_in_the_search": 8479, "series": ["Si–SiH₃, with OH or SiH₃ on the centre, in which what changes is the number of SiH₃ groups on the centre", "Si–SiH₃, with H or OH on the centre, in which what changes is the number of OH groups on the centre", "Si–SiH₃, with OH or F on the centre, in which what changes is the number of F groups on the centre", "M(OH)₃–M′H₃, in which what changes is the elements M and M′", "Si(OH)₃ bound to a larger piece of Si or SiGe, in which what changes is the group that leaves", "Si(OH)₃ bound to a substituted Si, in which what changes is the group that leaves", "Si(OH)₃ bound to a dopant, in which what changes is the group that leaves", "Si(OH)₃–SiH₃ with each etchant"], "structures_ang": {"the separate cluster": ["O -1.732 -1.015 0.006", "Si -0.203 -0.495 -0.323", "O 0.936 -1.598 0.124", "O -0.298 -0.325 -1.960", "Si 0.374 1.481 0.791", "H -1.951 -1.254 0.920", "H 0.886 -2.505 -0.220", "H 0.492 -0.037 -2.441", "H 0.319 1.281 2.263", "H -0.574 2.564 0.421", "H 1.750 1.904 0.418"], "the reactants' complex": ["O -1.233 0.615 1.817", "Si -1.227 -0.091 0.303", "O 0.272 -0.505 -0.105", "O -2.294 -1.352 0.373", "Si -2.174 1.439 -1.212", "O 2.063 0.361 1.585", "O 1.388 1.567 2.010", "O 1.027 -3.022 -0.193", "O 1.740 3.063 -0.177", "O 1.564 0.958 -1.881", "O -1.262 -3.789 1.058", "H -0.387 1.074 2.024", "H 1.391 -0.039 0.934", "H -1.958 -2.232 0.685", "H -3.602 1.736 -0.900", "H -2.130 0.943 -2.618", "H -1.445 2.738 -1.187", "H 1.544 2.189 1.238", "H 1.039 -3.300 -1.121", "H 0.751 -2.053 -0.208", "H 2.632 3.436 -0.245", "H 1.698 2.356 -0.875", "H 1.017 1.060 -2.674", "H 1.039 0.363 -1.263", "H -0.382 -3.620 0.631", "H -1.071 -3.894 2.002"], "saddle 1": ["O 1.500 -2.816 0.969", "Si 0.545 -1.622 0.268", "O 1.560 -1.037 -0.919", "O 0.358 -0.585 1.542", "Si -1.323 -2.815 -0.442", "O -0.984 -0.102 -0.977", "O -0.196 0.641 -1.966", "O -0.878 1.913 1.598", "O 3.151 1.037 0.048", "O -2.848 1.444 -0.159", "O 0.883 2.624 -0.414", "H 2.334 -2.527 1.369", "H 1.087 -0.408 -1.523", "H -0.123 0.265 1.439", "H -1.376 -4.194 0.136", "H -2.589 -2.151 -0.034", "H -1.332 -2.990 -1.920", "H 0.141 1.422 -1.450", "H -1.727 1.831 1.087", "H -1.101 2.312 2.452", "H 2.709 0.230 -0.304", "H 3.883 1.210 -0.562", "H -3.580 0.882 0.135", "H -2.139 0.797 -0.535", "H 1.723 2.149 -0.216", "H 0.321 2.486 0.380"], "intermediate 1": ["O 1.360 -2.582 -1.274", "Si 0.272 -1.227 -1.223", "O 0.111 -1.172 -2.907", "O 1.442 -0.134 -0.663", "Si -1.028 -2.498 0.312", "O -1.142 -0.033 -1.024", "O -1.189 1.090 -1.975", "O -2.217 1.132 1.167", "O 1.741 -0.157 2.064", "O 0.157 2.153 2.106", "O 0.617 2.542 -0.527", "H 2.069 -2.498 -1.930", "H -0.415 -0.404 -3.185", "H 1.184 0.813 -0.660", "H -0.173 -3.230 1.294", "H -2.050 -1.779 1.125", "H -1.782 -3.556 -0.429", "H -0.596 1.752 -1.541", "H -2.628 0.440 1.706", "H -1.834 0.649 0.387", "H 2.675 -0.052 2.298", "H 1.726 -0.223 1.077", "H -0.731 1.778 1.892", "H 0.740 1.364 2.195", "H 0.495 2.549 0.460", "H 1.199 3.283 -0.748"], "saddle 2": ["O -0.303 -1.241 2.878", "Si -0.354 -0.714 1.277", "O -2.049 -0.416 1.281", "O 0.156 0.888 1.184", "Si -0.570 -1.988 -0.848", "O 1.070 -1.526 0.732", "O 2.458 -1.382 1.655", "O -0.777 2.197 -1.046", "O 1.507 1.206 -2.212", "O -3.232 0.850 -0.848", "O 2.766 1.086 0.226", "H 0.590 -1.523 3.130", "H -2.846 0.361 -0.078", "H 1.110 1.002 0.977", "H -0.422 -3.464 -0.703", "H -1.956 -1.805 -1.394", "H 0.322 -1.572 -1.968", "H 2.778 -0.557 1.235", "H -1.660 1.784 -1.172", "H -0.480 1.812 -0.186", "H 0.626 1.536 -1.900", "H 1.343 0.287 -2.476", "H -3.385 0.166 -1.517", "H -2.388 -0.028 2.105", "H 2.408 1.150 -0.697", "H 3.287 1.890 0.366"], "the products' complex": ["O -1.804 -1.750 0.363", "Si -0.637 -0.659 0.752", "O -0.009 -1.269 2.147", "O -1.390 0.775 1.128", "Si -1.197 2.383 0.859", "O 1.627 -2.488 -1.540", "O 0.437 -0.398 -0.401", "O -2.759 -1.265 -2.167", "O -0.629 0.372 -2.681", "O 2.060 0.353 2.958", "O 2.574 0.941 0.340", "H -2.196 -1.647 -0.540", "H 0.725 -0.729 2.532", "H 1.180 -1.718 -1.083", "H 0.037 2.883 1.515", "H -1.115 2.674 -0.595", "H -2.370 3.088 1.430", "H -0.181 0.127 -1.813", "H -2.705 -2.032 -2.758", "H -2.030 -0.660 -2.463", "H 2.070 -2.971 -0.828", "H -0.872 1.304 -2.581", "H 1.723 1.160 3.377", "H 2.334 0.633 2.046", "H 1.776 0.425 0.002", "H 3.348 0.468 -0.001"]}, "run_times": ["search by a learned potential (OrbMol-v2) plus a model of solvation (26 atoms): 556 s on 32 vCPUs (AMD EPYC).", "convergence of saddles, with the descents to their ends, by B3LYP-D4 in C-PCM water, in PySCF, 2 runs (26 atoms): 666 to 793 s each on 8 vCPUs (AMD EPYC).", "relaxation of the lowest candidates by B3LYP-D4 in C-PCM water, in PySCF, 3 runs (26 atoms): 218 to 668 s each on 8 vCPUs (AMD EPYC).", "vibrations by B3LYP-D4 in C-PCM water, in PySCF, 5 runs (26 atoms): 668 to 965 s each on 16 vCPUs (AMD EPYC, Intel Xeon).", "search by a learned potential (OrbMol-v2) plus a model of solvation, 3 runs (11 to 15 atoms): 36 to 593 s each on 16 vCPUs (AMD EPYC).", "relaxation of the lowest candidates by B3LYP-D4 in C-PCM water, in PySCF, 5 runs (3 to 15 atoms): 17 to 195 s each on 4 vCPUs (AMD EPYC).", "vibrations by B3LYP-D4 in C-PCM water, in PySCF, 5 runs (3 to 15 atoms): 7 to 266 s each on 4 vCPUs (AMD EPYC).", "search by a learned potential (OrbMol-v2) plus a model of solvation, 2 runs (3 to 4 atoms): 10 to 60 s each on 4 vCPUs (AMD EPYC).", "def2-TZVPD single points in PySCF, in four functionals in SMD water, and in ωB97M-V also in C-PCM and a vacuum, 10 runs (3 to 26 atoms): 18 to 1,316 s each on 4 vCPUs (AMD EPYC, Intel Xeon)."]}